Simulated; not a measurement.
{"formula": "Ca6Cr2N6H", "space_group": "R-3", "property": "band gap and magnetic moments under pressure", "method": {"name": "r²SCAN, from cells of slightly less and more volume with the shape and atoms relaxed, at 0 K", "program": "dft", "known_error": "In our tests of r²SCAN on nine mostly stiff crystals without moments, the gap's dE/d ln V was on average 1.0 eV from the measured one and its dE/dP 7 meV per GPa, though a soft crystal's error per GPa can be many times that, and those tests say nothing of a magnet's slopes."}, "notes": ["The remaining notes are on the crystal's structure and ground state.", "r²SCAN can choose the wrong magnetic order, or give one to a crystal that really has none."], "caution": "Some of these results are doubtful; see the notes after them.", "values": {"gap_slope_with_pressure_meV_per_GPa": -16.3, "gap_slope_with_log_volume_eV": 1.54, "least_direct_gap_slope_with_log_volume_eV": 0.81, "log_moment_slope_with_log_volume": 3.91, "hydrostatic_bulk_modulus_GPa": 94.5}, "structure": {"cell": {"a": 8.964, "c": 9.18}, "sites": [["Ca", "18f", 0.0541, 0.2688, 0.1586], ["Cr", "6c", 0, 0, 0.3762], ["N", "18f", 0.0444, 0.2104, 0.6813], ["H", "3a", 0, 0, 0]], "relaxed_in": "r²SCAN", "starting_structure": "a calculated one from the Materials Project"}, "ground_state": {"method": "r²SCAN", "program": "dft", "energy_above_hull_meV_per_atom": 0, "band_gap_eV": 0.2, "magnetic_order": "antiferromagnetic", "kind_of_order_is_decided_in_this_method": false}, "notes_on_the_results": {"notes": ["With 1% less and more volume (steps of 0.01 in ln V), and the shape and atoms relaxed, in the same magnetic order, the pressure changes by +0.96 and −0.93 GPa, which is a bulk modulus of 94.5 GPa. Each 1% of volume changes a by 0.33% and c by 0.35%.", "The r²SCAN gap changes by −16 meV when squeezed and by +15 meV when stretched, so dE/d ln V is 1.54 eV and dE/dP is −16.3 meV per GPa.", "The least direct gap changes by −8 meV when squeezed and by +9 meV when stretched, so its dE/d ln V is 0.81 eV and its dE/dP is −8.6 meV per GPa.", "The integral of the spin density's size, which is 0.18 μB per atom, changes by −4.15% when squeezed and by +3.66% when stretched, so d ln m/d ln V is 3.91.", "A slope of under 1 eV in the volume is within the method's error, so even its sign is unsure.", "The remaining notes are on the crystal's structure and ground state.", "The magnetic order is undecided, since the states that were compared may fill their orbitals differently.", "In its magnetic order, a distortion shifts atoms by up to 0.04 Å, which is averaged out in the structure that is given.", "Calculated moments can open a gap as narrow as this crystal's in one that is really a metal, as r²SCAN's do in TaSe₂, though a real gap may also be wider."]}, "run_times": {"this_property": ["r²SCAN relaxation in a fixed cell, 9 runs (60 atoms, 48 k-points, spin-polarised): from 84 s (1 step) to 4.9 min (7 steps) on 16 vCPUs (AMD EPYC), summing to 30 min.", "r²SCAN single point with band energies, 3 runs (60 atoms, 48 k-points, bands at 105 k-points, spin-polarised): 2.5 to 3.6 min each on 16 vCPUs (AMD EPYC), summing to 9.1 min.", "Together these used 10 vCPU-hours."]}}